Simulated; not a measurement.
{"formula": "CdZn4Se5", "space_group": "R3m", "property": "point defect", "of": {"defect": "Zn vacancy", "site": ["Zn", "3a", 0, 0, 0.4018]}, "method": {"name": "r²SCAN supercell at one k-point, searched from several starting structures in PBEsol, corrected for its size, and set against HSE06's band edges", "program": "VASP 6.6.1, with our DFT code for the band edges and the permittivity, and pydefect 0.10.1 for the correction", "known_error": "This sort of defect wasn't checked systematically, but donors' levels deeper than 0.1 eV were 0.4 eV from measured ones on average, and anion vacancies' 0.6 eV, and localised holes were up to 0.8 eV too deep; formation energies were 0.5 eV off for Schottky and Frenkel pairs, nearly all in halides, and a like calculation of neutral oxygen vacancies was 0.8 eV off."}, "notes": ["At a charge of 0 or above, the vacancy's holes can bond the anions around it in many ways. So further starting structures brought those anions together, or moved one towards the empty site. The most promising new structures, if any, were also relaxed in r²SCAN, and count where it finds them clearly lower. A still lower one isn't ruled out.", "Only the nearest neighbours are listed, so longer bonds may be left out.", "The remaining notes are on the crystal's structure and ground state.", "The gap in r²SCAN is typically 20 to 30% too narrow, by our tests."], "caution": "Some of these results are doubtful; see the notes after them.", "structure": {"cell": {"a": 4.061, "c": 50.14}, "sites": [["Cd", "3a", 0, 0, 0], ["Zn", "3a", 0, 0, 0.1979], ["Zn", "3a", 0, 0, 0.4018], ["Zn", "3a", 0, 0, 0.5958], ["Zn", "3a", 0, 0, 0.7998], ["Se", "3a", 0, 0, 0.0526], ["Se", "3a", 0, 0, 0.2468], ["Se", "3a", 0, 0, 0.4507], ["Se", "3a", 0, 0, 0.6445], ["Se", "3a", 0, 0, 0.8487]], "relaxed_in": "r²SCAN", "starting_structure": "a calculated one from the Alexandria database"}, "values": {"host_band_gap_eV": 1.91, "stable_charges": [0, -1, -2], "further_charges_may_be_stable": true, "transition_levels": [{"charges": "0/-1", "above_valence_band_eV": null, "below_conduction_band_eV": null}, {"charges": "-1/-2", "above_valence_band_eV": 0.75, "below_conduction_band_eV": 1.15, "kind": "hole localised at the defect"}], "formation_energy_with_fermi_level_at_valence_band_top_eV": {"+2": 2.07, "0": null, "-1": 2.07, "-2": 2.82}, "formation_energy_with_fermi_level_in_mid_gap_eV": 0.92, "growth_for_these_energies": {"favours_the_defect": "most", "chemical_potentials_from_elements_at_0_K_eV": {"Zn": -1.7}, "in_equilibrium_with": ["the phases into which the crystal would decompose, in its place", "elemental Se", "solid ZnSe from the Materials Project"]}, "opposite_growth": {"chemical_potentials_from_elements_at_0_K_eV": {"Zn": -0.17}, "in_equilibrium_with": ["the phases into which the crystal would decompose, in its place", "elemental Cd", "solid CdSe from the Materials Project", "solid ZnSe from the Materials Project"], "adds_to_formation_energy_eV": 1.53}, "unpaired_electrons": {"-1": 1, "-2": 0}}, "ground_state": {"method": "r²SCAN", "program": "our DFT code", "energy_above_hull_meV_per_atom": 17, "magnetic_order": "none"}, "notes_on_the_results": {"notes": ["Charges from +2 to −2 were calculated, in a supercell of 70 atoms whose images lie 10.7 Å apart. There, at one mean-value k-point, away from Γ, VASP relaxed 25 defect structures with PBEsol, and then, with r²SCAN, the best at each charge that the defect held. A relaxation stops, often at its first step in the second functional, once it is predicted to gain under 4 meV more in the first or 8 meV in the second, and that gain is counted. One that runs out of steps may have up to 50 meV left. The size correction (after Kumagai and Oba) uses a static permittivity of 9.6 to 9.8 by axis. Of three sites it is on the one that is lowest at a charge of −2, by 0.08 and 0.12 eV in PBEsol. Its other charges were started only there, and on another site its levels may differ. Of the four sites that Zn has, only three were calculated.", "Aligned by the mean electrostatic potential, HSE06's valence-band top lies 0.30 eV below r²SCAN's, and its conduction-band bottom 0.22 eV above r²SCAN's, whose gap is 1.39 eV with the supercell's settings. Unless it is said below, a deep level stays put while those edges move, so its depth changes by that edge's shift.", "The level (0/−1) isn't given: a further hole may well be held like the one before it, but this method can't show how deeply. At the level (−1/−2) the hole is localised on a single Se (one with 1 Cd and 2 Zn neighbours). Its energy is taken from the orbital that it empties, in the distorted cell with that orbital filled, since r²SCAN would spread it out, and moves with the valence-band top from r²SCAN to HSE06. In our tests holes that spread this far over their neighbours came out 0.2 to 0.3 eV too deep in a cell of the usual size. It isn't known whether the defect can turn positive.", "At a charge of −2, its 4 nearest Se (at first 2.47 Å away) move about 0.1 Å inwards. At a charge of −1 the defect has the localised hole. 50% of its orbital is on one Se, with 21% in all on three more Se nearby. The first Se's 2 bonds to Zn, of 2.40 Å, lengthen by 0.06 Å, and its bond to Cd, of 2.56 Å, lengthens by 0.07 Å. The Se moves 0.29 Å relative to those neighbours.", "At a charge of +2 it or the atoms near it can rearrange, but the best such structure that was found misses being stable by 0.12 eV where it comes nearest: one Se atom nearby moves 3.0 Å, into the empty site, and then has 3 Se at 2.58 to 2.61 Å.", "These energies put the crystal 17 meV per atom above its competing phases of other formulas, which is within the functional's error, so it is taken as level with them, which narrows the chemical potentials' range or fixes them.", "The following capture's numbers are only for information, and aren't settled, since the carrier is loosely trapped, and in GaN such a one's emission came out 0.8 eV too low. At a charge of −1 the defect can capture an electron from the conduction-band bottom, which frees 1.15 eV. The atoms then move, by 4.1 amu^½ Å in mass-weighted distance, and give 0.36 eV to phonons, so the emission peaks at 0.79 eV. Of that relaxation, 0.11 eV is the correction for the cell's size, mostly for the ions' polarisation beyond it. The motion and its forces are only those within the cell. By the forces that set off that motion, the phonons' mean energy is 18 meV, and so the Huang–Rhys factor is 20. That makes the band 0.19 eV wide at half its height in the cold, and 0.33 eV at 300 K. The two states' parabolas cross 0.44 eV up, which is the classical barrier to capture without light. Any error in HSE06's gap passes into these energies.", "These further numbers aren't settled. By r²SCAN's own states, at +2, +1, 0, −1 and −2, without the trapped one, (+2/0) lies 0.04 eV above the valence-band top, (0/−2) lies 0.34 eV above the valence-band top and the metastable (0/−1) lies 0.35 eV above the valence-band top. A carrier in a wide orbital is counted from its band edge there, and moves with it from r²SCAN to HSE06. The energy of so spread a hole depends on the cell. At its one k-point, the perfect crystal's highest filled level lies 0.11 eV below the valence-band top.", "These numbers aren't settled, and are only for information. With the Fermi level at the valence-band top, the formation energy came out at 1.95 eV or less at a charge of 0. A bound isn't a run's energy, but that of the next charge with a weakly bound carrier added.", "With the Fermi level at the valence-band top, the formation energy is 2.95 eV at a charge of +1. By these runs that charge is never stable, and in a larger cell the defect may not keep it.", "With the Fermi level less than 0.49 eV below the conduction-band bottom its energy is below zero, so it would form until it had pushed the Fermi level back.", "The remaining notes are on the crystal's structure and ground state.", "Another structure of this formula, one from the Materials Project in space group I-4m2, lies 8 meV per atom below the crystal."]}, "run_times": {"this_property": ["Our DFT code, r²SCAN single point (10 atoms, 49 k-points): 9 s on 4 vCPUs (AMD EPYC).", "Our DFT code, HSE06 single point (10 atoms, 100 k-points): 84 s on 16 vCPUs (AMD EPYC).", "Our DFT code, r²SCAN single point with band energies (10 atoms, 100 k-points, bands at 4 k-points): 11 s on 4 vCPUs (AMD EPYC).", "Our DFT code, r²SCAN DFPT Γ-point phonons, permittivity and Born charges with their ground state (10 atoms, 121 k-points, further k-points of its own for the field's response): 79 s on 16 vCPUs (AMD EPYC).", "pydefect, finite-size charge corrections, 29 runs: 2 to 5 s each on 4 vCPUs, summing to 80 s.", "Its runs, timed or not, include those on the perfect crystal, and any on an element, but not those behind its hull of competing phases."]}}